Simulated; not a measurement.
{"formula": "Y10Sn4C3", "space_group": "I4/mmm", "property": "relaxed structure and formation energy", "method": {"name": "r²SCAN", "program": "dft", "known_error": "On alloys and other crystals with few anions or none in our tests, it missed measured formation enthalpies by 0.05 eV per atom and volumes by 1.5% on average. Its competing phases and elements may have used any of our builds. Put on one zero, their energies agreed within 0.13 meV per atom in nine of ten, but about one magnetic run in fifty ended in another state."}, "notes": ["A learned potential took the relaxation's first steps, and DFT finished it. No distortion of lower symmetry was looked for, except any that an order of spins or orbitals brings, so the crystal may be unstable against one.", "The values with spin–orbit coupling rest on a further run, with no atom moved. All the others leave it out.", "The hull is built from a list of measured and predicted phases of these elements, in the same method. Most of those were relaxed by a learned potential and then loosely by DFT, which in a few left the potential's cell as it was.", "In our tests the cohesive energies of 22 transition metals missed by 0.4 eV per atom on average, and a compound carries its elements' errors in proportion.", "The states at the Fermi level are averaged over about 0.1 eV.", "A label such as Y1 counts that element's sites, in the structure's order.", "Our list of phases has no other structure of this formula, so none was compared.", "r²SCAN puts grey tin, the reference for Sn, about 0.1 eV per atom too far below white tin, the metal (against the real difference in Mehl et al., arXiv:2010.07168). So a metal's formation energy can be about 0.1 eV too high for each Sn atom, as our fit to measured intermetallics also finds, with a wide scatter. That changes its energy above the hull only where elemental Sn is a competing phase."], "structure": {"cell": {"a": 4.858, "c": 35.298}, "sites": [["Y", "4c", 0, 0.5, 0], ["Y", "4e", 0, 0, 0.0694], ["Y", "4e", 0, 0, 0.2102], ["Y", "8g", 0, 0.5, 0.1385], ["Sn", "4e", 0, 0, 0.2999], ["Sn", "4e", 0, 0, 0.4313], ["C", "2a", 0, 0, 0], ["C", "4e", 0, 0, 0.1398]], "relaxed_in": "r²SCAN", "before_relaxation": {"source": "a calculated one from the Alexandria database", "space_group": "I4/mmm", "cell": {"a": 4.871, "c": 35.386}, "sites": [["Y", "4c", 0, 0.5, 0], ["Y", "4e", 0, 0, 0.0694], ["Y", "4e", 0, 0, 0.21], ["Y", "8g", 0, 0.5, 0.1384], ["Sn", "4e", 0, 0, 0.2999], ["Sn", "4e", 0, 0, 0.4313], ["C", "2a", 0, 0, 0], ["C", "4e", 0, 0, 0.1399]]}}, "values": {"formation_energy_eV_per_atom": -0.805, "energy_above_hull_meV_per_atom": 0, "cohesive_energy_eV_per_atom": 5.34, "band_gap_eV": 0.0, "states_at_fermi_level_per_eV_per_atom": 0.37, "unenhanced_sommerfeld_coefficient_mJ_per_K2_per_mol_of_atoms": 0.87, "density_g_per_cm3": 5.58, "volume_Å3_per_atom": 24.5, "magnetic_order": "none", "formation_energy_with_spin_orbit_eV_per_atom": -0.806, "band_gap_with_spin_orbit_eV": 0.0, "states_at_fermi_level_with_spin_orbit_per_eV_per_atom": 0.37, "dimensions_of_bonding": 3, "is_polar": false, "nearest_neighbours_Å": {"Y–C": 2.43, "Y–Sn": 3.17}, "neighbours": {"Y1, Y2 and Y4": "2 C at 2.43 to 2.49 Å (178 to 180° apart), 4 Sn at 3.26 to 3.46 Å and 8 Y at 3.44 to 3.51 Å", "Y3": "1 C at 2.48 Å, 5 Sn (1 at 3.17 and 4 at 3.45 Å) and 4 Y at 3.51 Å", "Sn1": "9 Y (1 at 3.17, 4 at 3.26 and 4 at 3.45 Å)", "Sn2": "12 Y (4 at 3.43, 4 at 3.44 and 4 at 3.46 Å) [cuboctahedron]", "C1 and C2": "6 Y at 2.43 to 2.49 Å [CY₆ octahedron]"}, "lowest_mixture_of_other_formulas": [{"formula": "Y7Sn3C2", "space_group": "I4/mmm", "share_of_atoms": 0.706, "formation_energy_eV_per_atom": -0.815, "structure_is_from": "Alexandria"}, {"formula": "Y3SnC", "space_group": "Pm-3m", "share_of_atoms": 0.294, "formation_energy_eV_per_atom": -0.78, "structure_is_from": "the Materials Project"}], "energy_above_that_mixture_meV_per_atom": 0}, "notes_on_the_results": {"notes": ["The formation energy is relative to hcp Y (ferromagnetic in r²SCAN, unlike the real metal; the moments lower that metal by about 40 meV per Y atom), grey Sn and graphite.", "The relaxed crystal is itself among the listed phases, one from Alexandria.", "No lower state came from starting with parallel or opposed spins."]}, "run_times": {"relaxation_and_ground_state": ["The learned potential PET-MAD, first guess at the structure, which DFT may not use (17 atoms): 11 s on 4 vCPUs (Intel Xeon).", "r²SCAN single point, 10 runs (17 atoms): from 7 s (81 k-points, light settings) to 45 s (81 k-points, spin-polarised, light settings) on 4 vCPUs, summing to 3.6 min.", "r²SCAN single point, 3 runs (spin-polarised, light settings): from 11 s (17 atoms, 81 k-points) to 32 s (34 atoms, 50 k-points) on 16 vCPUs (AMD EPYC), summing to 67 s.", "r²SCAN relaxation (17 atoms, 128 k-points, 6 steps): 41 s on 4 vCPUs (Intel Xeon Platinum 8375C).", "r²SCAN single point with band energies (17 atoms, 128 k-points, bands at 74 k-points): 34 s on 4 vCPUs (AMD EPYC 9R45).", "r²SCAN single point with density of states (17 atoms, 49 k-points, 392-point k-mesh for the density of states): 36 s on 4 vCPUs (Intel Xeon Platinum 8488C).", "r²SCAN+SOC single point with density of states (17 atoms, 49 k-points, 392-point k-mesh for the density of states): 95 s on 4 vCPUs (Intel Xeon 6975P-C).", "Together these used 47 vCPU-minutes."]}}